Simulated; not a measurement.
{"formula": "MnAlTeO6", "space_group": "C2/c", "property": "Bader charges", "method": {"name": "r²SCAN+U (U = 1.7 eV on Mn), with Bader's analysis of the density", "program": "our DFT code", "known_error": "In our tests on over 100 crystals, our DFT code's and VASP's mean charges of an element differed by 0.01 e in the median, and by about 0.3 e at most, in perchlorates, where our DFT code's match a calculation with all the electrons."}, "notes": ["A Bader charge is not an oxidation state: in a salt it's usually smaller, and in an alloy it also counts how the atoms share the space.", "Our own script averages the atoms' charges, and gives any maximum of the density on a bond between two like atoms of a non-metal or metalloid to those atoms.", "The values leave out spin–orbit coupling.", "The remaining notes are on the crystal's structure and ground state.", "In our tests on oxides, the gap in r²SCAN with a U missed measured ones by 0.5 eV on average, and was about as often too wide as too narrow.", "r²SCAN+U can choose the wrong magnetic order, or give one to a crystal that really has none.", "With a U, an order of the d orbitals can distort a crystal far more than it really does."], "values": {"mean_charges_e": {"Mn": 1.93, "Al": 2.59, "Te": 3.45, "O": -1.33}, "mean_basin_volumes_Å3": {"Mn": 8.4, "Al": 3.1, "Te": 8.3, "O": 12.2}}, "structure": {"cell": {"a": 4.894, "b": 8.628, "c": 8.784, "beta": 91}, "sites": [["Mn", "4a", 0, 0, 0], ["Al", "4e", 0, 0.3187, 0.25], ["Te", "4e", 0, 0.6523, 0.25], ["O", "8f", 0.1567, 0.4852, 0.3679], ["O", "8f", 0.1704, 0.1581, 0.3714], ["O", "8f", 0.1854, 0.1921, 0.8629]], "relaxed_in": "r²SCAN+U (U = 1.7 eV on Mn)", "starting_structure": "a calculated one from the Alexandria database"}, "ground_state": {"method": "r²SCAN+U", "program": "our DFT code", "energy_above_hull_meV_per_atom": 81, "magnetic_order": "ferromagnetic"}, "notes_on_the_results": {"notes": ["The remaining notes are on the crystal's structure and ground state.", "The crystal's relaxation began in space group P-31c with 18 atoms in the primitive cell, and didn't keep that symmetry."]}, "run_times": {"this_property": ["Our DFT code, r²SCAN+U single point with Bader charges (36 atoms, 108 k-points, spin-polarised): 70 s on 16 vCPUs (AMD EPYC)."]}}